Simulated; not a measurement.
{"material": "amorphous Ta₂O₅", "defect": "Ni in place of Ta", "method": "These results are calculated by density functional theory, in the hybrid HSE06 unless a key names another functional. The film is modelled by 6 periodic cells, with no surface, which were chosen from 8 for a low energy and a wide gap. First the learned potential PET-MAD-S 1.6 quenched them from the melt at about 70 K/ps, with springs to keep hot anions from pairing. r²SCAN then aged each by keeping whichever of over 100 local disturbances lowered it, and r²SCAN+rVV10 relaxed it to zero stress. Plain r²SCAN then relaxed its atoms once more. Each site is a random Ta atom of a cell. The film only relaxes about the defect, and isn't melted or annealed with it, so an impurity that was there during growth may be bonded otherwise. Our plane-wave PAW DFT code relaxed each charge at fixed volume and spin, first in r²SCAN (500 eV) from distorted starts and from the neighbouring charges' structures, and then in HSE06 (450 eV) from the best of those, at Γ. Spin–orbit coupling and zero-point motion are left out. Charged cells have Kumagai and Oba's correction, and vertical levels that of Gake et al., both in our own code, with the film's dielectric constants from perturbation theory in r²SCAN, at Γ in one to three of its cells.", "known_error": "In our tests, mostly on vacancies, H and main-group guests in oxides and nitrides, a site's thermodynamic level in HSE06 moved by 0.05 eV in VASP at the same structures (root mean square), by 0.2 in a cell four times as large, and by 0.2 with 60% more starts, which moved a mean of six sites by 0.1. Most hardly moved, and a few by 1 eV or more. Those starts moved HSE06's vertical levels by 0.4 eV, and formation energies in both HSE06 and r²SCAN by 0.2, apart from two sites in Si₃N₄. Where we compared them, HSE06's gaps of such cells lay from about 1.5 eV under measured ones (SiO₂ and AlN) to about 1 over (Nb₂O₅), so whether a level near an edge is in a real film's gap isn't settled.", "check_against_measurements": "In HSE06, eleven vertical levels in amorphous oxides were 0.9 eV from measured absorption, photoemission and detrapping energies (root mean square), which misses our bar of 0.6, though an absorption also has the attraction that these leave out. The error in a change was 1.2 eV, against 2.1 for predicting none. HSE06's thermodynamic levels in two silicate glasses failed against redox potentials in melts: under 80% of pairs were in order, and changes were worse than predicting none. A melt compensates each charge and these cells don't, and the errors follow the defect's charge, by about 1 eV for each unit.", "definitions": "A level is the Fermi level at which two relaxed charges are equal in energy, whatever barrier lies between them. A vertical level keeps the atoms of its first charge, and has no attraction between electron and hole. Each method's edges are its own highest filled and lowest empty levels of the same cell with nothing added. They can be tail states, and they and the film's own traps can lie on the miscoordinated atoms that a fast quench leaves. U is the level at which a charge gains an electron less that at which it loses one. It is given only at sites where every carrier is on or beside the defect, and the spin on the Ni changes in both steps with no bond between anions made or broken, so its mean needn't be the difference of the mean levels. A carrier counts as spread if under about half of it lies in a sphere of 15 atoms' volume. So small a cell can't hold a shallow, hydrogen-like state. A state with no unpaired electron is spin-restricted. Each method has its own state of each charge, which is the lowest that it found, except that one with a spread carrier has to be 0.7 eV lower to count, and one with a carrier trapped elsewhere 0.5 eV. Charges that weren't tried can be lower, as the film itself can trap further carriers. A bond is any contact within 0.45 Å of the covalent radii's sum that no third atom bridges at over 80°. Formation energies have the Fermi level at the method's own valence edge, and exchange atoms with fcc Ni and bcc Ta. They leave out what the glass itself gained, where undoing the defect shows a gain. If the Ni held all the change, its formal valence would be the charge plus 5. An atom's spin or share is that in its Voronoi cell.", "charges_tried": ["0", "−1", "−2", "−3", "−4"], "site": "3 of 6", "place_angstrom": [5.12, -0.74, 9.55], "bonds_of_the_Ta_that_was_there_in_r2scan": "O at 1.85, O at 1.89, O at 1.93, O at 2.08, O at 2.09, O at 2.16 Å", "the_host_cells_atoms_by_number_of_bonds_in_r2scan": {"O": {"2": 53, "3": 22}, "Ta": {"5": 11, "6": 16, "7": 3}}, "structure_before_relaxing_made_from_the_r2scan_host": {"lattice_angstrom": [[11.624, -0.407, 0.183], [-0.397, 11.579, -0.076], [0.184, -0.077, 10.814]], "positions_angstrom": {"O1": [2.91, 5.74, 5.23], "O2": [9.47, 3.87, 9.41], "O3": [9.46, 6.57, 5.04], "O4": [4.05, 11.35, 11.11], "O5": [1.87, 8.79, 4.01], "O6": [4.8, 4.68, 3.79], "O7": [8.58, 9.22, 6.25], "O8": [9.9, 10.97, 2.96], "O9": [0.18, 5.49, 5.6], "O10": [2.19, 9.93, 1.69], "O11": [-0.23, 8.32, 6.18], "O12": [9.39, 3.57, 1.46], "O13": [-0.16, 4.14, 3.32], "O14": [2.23, 11.22, 5.72], "O15": [3.24, 1.93, 1.43], "O16": [4.48, 6.99, 6.96], "O17": [4.44, 8.81, 9.88], "O18": [5.48, 8.97, 5.09], "O19": [1.56, 3.87, 1.14], "O20": [4.92, 6.21, 9.63], "O21": [5.24, 0.93, 8.6], "O22": [9.74, 9.31, 0.92], "O23": [8.48, 1.84, 3.33], "O24": [10.16, 2.31, 7.24], "O25": [7.59, 8.34, 3.46], "O26": [4.18, 1.59, 3.75], "O27": [10.09, -0.37, 7.92], "O28": [4.41, 3.44, 9.27], "O29": [1.49, 6.33, 2.96], "O30": [11.2, 1.51, 1.53], "O31": [-0.09, 6.08, 8.19], "O32": [5.13, 4.33, 6.66], "O33": [-0.27, 8.4, 2.58], "O34": [5.94, 2.55, 2.35], "O35": [7.23, 10.84, 2.43], "O36": [6.73, 3.68, 8.77], "O37": [1.76, 13.21, -1.05], "O38": [2.32, 7.27, 9.05], "O39": [6.88, 7.98, 7.79], "O40": [6.9, 8.16, 10.64], "O41": [7.65, 4.67, 3.51], "O42": [7.25, 4.02, 0.59], "O43": [9.58, 0.05, 10.85], "O44": [4.47, 10.83, 3.06], "O45": [11.07, 4.9, 0.4], "O46": [9.02, 6.4, 2.07], "O47": [0.69, 7.58, 11.17], "O48": [9.08, 4.74, 6.98], "O49": [2.39, 8.75, 6.8], "O50": [6.99, 10.84, 4.9], "O51": [8.37, 1.56, 9.04], "O52": [4.29, 4.05, 0.85], "O53": [3.9, 2.04, 6.41], "O54": [9.53, 7.35, 7.84], "O55": [-0.35, 10.74, 5.89], "O56": [5.95, 5.96, 11.87], "O57": [0.88, 0.93, 7.91], "O58": [3.18, -1.08, 8.9], "O59": [7.08, 11.04, 7.51], "O60": [3.07, 7.34, 1.13], "O61": [5.25, 8.53, 2.11], "O62": [0.72, -0.31, 0.19], "O63": [7.61, 5.75, 9.79], "O64": [0.04, 9.92, 8.49], "O65": [0.96, 2.04, 5.49], "O66": [4.92, 9.73, 7.63], "O67": [6.52, 6.42, 5.03], "O68": [2.02, 0.41, 3.39], "O69": [6.92, -0.78, 10.13], "O70": [1.96, 4.55, 9.61], "O71": [7.03, 2.34, 6.74], "O72": [9.84, 0.5, 5.37], "O73": [8.9, 9.35, 9.11], "O74": [9.72, 6.78, 10.38], "O75": [2.49, 3.43, 3.85], "Ta76": [10.29, 7.63, 1.27], "Ta77": [10.3, 11.22, 1.13], "Ta78": [0.98, 6.12, 9.67], "Ta79": [8.75, 0.09, 3.91], "Ta80": [5.81, 4.73, 10.26], "Ta81": [4.82, 5.68, 5.52], "Ta82": [10.14, 9.24, 7.38], "Ta83": [10.43, 6.03, 6.7], "Ta84": [1.26, 9.54, 5.57], "Ta85": [11.37, 3.35, 1.74], "Ta86": [1.44, 5.05, 4.26], "Ta87": [9.15, 4.9, 10.83], "Ta88": [5.32, 2.56, 7.62], "Ta89": [1.64, 8.18, 2.1], "Ta90": [2.95, 3.08, 10.59], "Ta91": [7.98, 7.63, 9.27], "Ta92": [4.91, 7.6, 0.51], "Ta93": [6.03, 9.7, 3.36], "Ta94": [8.53, -0.27, 9.2], "Ta95": [7.65, 3.27, 2.39], "Ta96": [1.54, -0.26, 9.19], "Ta97": [6.67, 9.5, 6.53], "Ta98": [4.18, 3.25, 2.73], "Ta99": [2.67, 1.37, 5.02], "Ta100": [3.47, 0.06, 2.2], "Ta101": [11.16, 0.83, 6.7], "Ta102": [8.04, 6.6, 3.88], "Ta103": [8.47, 3.08, 7.84], "Ta104": [3.69, 8.22, 8.07], "Ni105": [5.12, -0.74, 9.55]}}, "gap_in_hse06_ev": 4.79, "gap_in_r2scan_ev": 3.71, "levels": [{"charges": "0/−1", "above_valence_edge_in_hse06_ev": 2.4, "below_conduction_edge_in_hse06_ev": 2.39, "above_valence_edge_in_r2scan_ev": 0.59}, {"charges": "−1/−2", "above_valence_edge_in_hse06_ev": 1.62, "below_conduction_edge_in_hse06_ev": 3.18, "above_valence_edge_in_r2scan_ev": 1.37, "notes_on_hse06": ["Here neither charge is the lowest anywhere in the gap."]}, {"charges": "−2/−3", "above_valence_edge_in_hse06_ev": 1.96, "below_conduction_edge_in_hse06_ev": 2.83, "above_valence_edge_in_r2scan_ev": 1.67, "notes_on_hse06": ["Here the spin changes on the atoms beside the Ni, and hardly on the Ni itself."]}, {"charges": "−3/−4", "above_valence_edge_in_hse06_ev": 5.03, "below_conduction_edge_in_hse06_ev": -0.24, "above_valence_edge_in_r2scan_ev": 4.11, "notes_on_hse06": ["Here it lies above the conduction edge, so charge −4 is at best metastable.", "Here a carrier lies mainly on the film's atoms beyond the defect's first neighbours at charge −4, in a trap that the film has anyway or that the defect made."]}, {"charges": "0/−2", "above_valence_edge_in_hse06_ev": 2.01, "below_conduction_edge_in_hse06_ev": 2.78, "above_valence_edge_in_r2scan_ev": 0.98}, {"charges": "0/−3", "above_valence_edge_in_hse06_ev": 1.99, "below_conduction_edge_in_hse06_ev": 2.8, "above_valence_edge_in_r2scan_ev": 1.21}], "vertical_levels": [{"from_charge": "0", "to_charge": "−1", "above_valence_edge_in_hse06_ev": 4.66, "below_conduction_edge_in_hse06_ev": 0.13}, {"from_charge": "−1", "to_charge": "0", "above_valence_edge_in_hse06_ev": 0.1, "below_conduction_edge_in_hse06_ev": 4.69}, {"from_charge": "−1", "to_charge": "−2", "above_valence_edge_in_hse06_ev": 2.87, "below_conduction_edge_in_hse06_ev": 1.92}, {"from_charge": "−2", "to_charge": "−1", "above_valence_edge_in_hse06_ev": 0.52, "below_conduction_edge_in_hse06_ev": 4.27}, {"from_charge": "−2", "to_charge": "−3", "above_valence_edge_in_hse06_ev": 3.49, "below_conduction_edge_in_hse06_ev": 1.3}, {"from_charge": "−3", "to_charge": "−2", "above_valence_edge_in_hse06_ev": 0.96, "below_conduction_edge_in_hse06_ev": 3.83}], "states_in_hse06": [{"charge": "0", "unpaired_electrons": 1, "carriers": "on or beside the defect", "lowest_of_the_charges_tried_at_fermi_levels": "below 1.99 eV", "formation_energy_in_r2scan_ev": 10.59, "bonds_of_the_added_Ni": "O at 1.94, O at 2.00, O at 2.01, O at 2.01, O at 2.11 Å", "new_bonds_between_anions": ["O4–O69 at 1.31 Å"], "atoms_with_most_spin": [{"atom": "Ni105", "spin": 1.74}, {"atom": "O4", "spin": -0.65, "from_the_added_atom_angstrom": 2.7, "bonds": "O at 1.31 Å"}, {"atom": "O69", "spin": -0.26, "from_the_added_atom_angstrom": 2.0, "bonds": "O at 1.31, Ni at 2.01, Ta at 2.15 Å"}], "other_minima": [{"uncorrected_energy_over_this_in_hse06_ev": 1.18, "unpaired_electrons": 3, "carriers": "some trapped elsewhere in the film"}, {"uncorrected_energy_over_this_in_hse06_ev": 1.22, "unpaired_electrons": 1}, {"uncorrected_energy_over_this_in_hse06_ev": 1.44, "unpaired_electrons": 5, "carriers": "some trapped elsewhere in the film"}, {"uncorrected_energy_over_this_in_hse06_ev": 1.58, "unpaired_electrons": 1}, {"uncorrected_energy_over_this_in_hse06_ev": 1.66, "unpaired_electrons": 5}, {"uncorrected_energy_over_this_in_hse06_ev": 1.95, "unpaired_electrons": 3}], "unpaired_electrons_tried_in_either_method": [1, 3, 5], "starts": {"HSE06": 11, "r²SCAN": 20}, "largest_force_ev_per_angstrom": 0.051, "relaxed_positions_of_atoms_that_moved_over_0.15_angstrom": {"O1": [2.95, 5.83, 5.1], "O4": [6.01, 11.78, 11.15], "O5": [1.91, 8.92, 3.89], "O10": [2.32, 10.09, 1.51], "O14": [2.32, 11.15, 5.92], "O15": [3.39, 1.69, 1.37], "O19": [1.47, 3.58, 1.07], "O26": [4.01, 1.67, 3.9], "O29": [1.42, 6.52, 2.88], "O30": [11.03, 1.45, 1.61], "O33": [-0.22, 8.64, 2.46], "O43": [9.42, -0.01, 10.91], "O49": [2.26, 8.67, 6.72], "O53": [3.83, 2.11, 6.58], "O58": [3.1, -1.22, 8.89], "O59": [7.02, 10.9, 7.67], "O61": [5.25, 8.67, 1.98], "O62": [0.57, -0.3, 0.15], "O66": [4.86, 9.68, 7.42], "O68": [2.01, 0.23, 3.64], "O69": [6.74, -0.56, 10.22], "O75": [2.44, 3.7, 3.57], "Ta86": [1.44, 5.22, 4.15], "Ta89": [1.67, 8.31, 2.01], "Ta99": [2.74, 1.3, 5.32], "Ta100": [3.38, 0.09, 2.44], "Ni105": [5.04, -0.83, 9.18]}}, {"charge": "−1", "unpaired_electrons": 2, "carriers": "on or beside the defect", "formation_energy_in_r2scan_ev": 11.18, "correction_included_in_hse06_ev": 0.19, "bonds_of_the_added_Ni": "O at 1.82, O at 1.88, O at 1.90, O at 1.98, O at 2.01, O at 2.15 Å", "atoms_with_most_spin": [{"atom": "O4", "spin": 0.95, "from_the_added_atom_angstrom": 2.0, "bonds": "Ni at 2.01, Ta at 2.03 Å"}, {"atom": "Ni105", "spin": 0.94}], "other_minima": [{"uncorrected_energy_over_this_in_hse06_ev": 0.13, "unpaired_electrons": 0}, {"uncorrected_energy_over_this_in_hse06_ev": 0.27, "unpaired_electrons": 4}, {"uncorrected_energy_over_this_in_hse06_ev": 0.27, "unpaired_electrons": 2}, {"uncorrected_energy_over_this_in_hse06_ev": 2.05, "unpaired_electrons": 0}, {"uncorrected_energy_over_this_in_hse06_ev": 2.16, "unpaired_electrons": 4, "carriers": "some trapped elsewhere in the film"}], "unpaired_electrons_tried_in_either_method": [0, 2, 4], "starts": {"HSE06": 9, "r²SCAN": 18}, "largest_force_ev_per_angstrom": 0.019, "relaxed_positions_of_atoms_that_moved_over_0.15_angstrom": {"O4": [3.83, 11.31, 11.08], "O66": [4.96, 9.68, 7.49], "O69": [6.73, -0.68, 10.01], "Ta94": [8.35, -0.33, 9.23], "Ni105": [5.02, -0.81, 9.39]}}, {"charge": "−2", "unpaired_electrons": 3, "carriers": "on or beside the defect", "formation_energy_in_r2scan_ev": 12.54, "correction_included_in_hse06_ev": 0.48, "bonds_of_the_added_Ni": "O at 1.89, O at 1.96, O at 1.99, O at 2.07, O at 2.15, O at 2.23 Å", "atoms_with_most_spin": [{"atom": "Ni105", "spin": 1.84}, {"atom": "O4", "spin": 0.81, "from_the_added_atom_angstrom": 1.9, "bonds": "Ni at 1.89, Ta at 2.00 Å"}], "other_minima": [{"uncorrected_energy_over_this_in_hse06_ev": 0.02, "unpaired_electrons": 1}, {"uncorrected_energy_over_this_in_hse06_ev": 0.13, "unpaired_electrons": 1}], "unpaired_electrons_tried_in_either_method": [1, 3], "starts": {"HSE06": 4, "r²SCAN": 14}, "largest_force_ev_per_angstrom": 0.02, "relaxed_positions_of_atoms_that_moved_over_0.15_angstrom": {"O4": [3.84, 11.34, 11.07], "O58": [3.14, -1.22, 8.81], "Ta94": [8.37, -0.31, 9.27], "Ta104": [3.64, 8.41, 8.09]}}, {"charge": "−3", "unpaired_electrons": 2, "carriers": "on or beside the defect", "lowest_of_the_charges_tried_at_fermi_levels": "above 1.99 eV", "formation_energy_in_r2scan_ev": 14.22, "correction_included_in_hse06_ev": 0.89, "bonds_of_the_added_Ni": "O at 1.95, O at 1.97, O at 1.99, O at 2.08, O at 2.18, O at 2.28 Å", "atoms_with_most_spin": [{"atom": "Ni105", "spin": 1.75}], "unpaired_electrons_tried_in_either_method": [0, 2], "starts": {"HSE06": 2, "r²SCAN": 10}, "largest_force_ev_per_angstrom": 0.029, "relaxed_positions_of_atoms_that_moved_over_0.15_angstrom": {"Ta104": [3.67, 8.41, 8.09]}}, {"charge": "−4", "unpaired_electrons": 1, "carriers": "some trapped elsewhere in the film", "formation_energy_in_r2scan_ev": 18.32, "correction_included_in_hse06_ev": 1.4, "bonds_of_the_added_Ni": "O at 1.96, O at 1.96, O at 2.00, O at 2.08, O at 2.17, O at 2.26 Å", "atoms_with_most_spin": [{"atom": "Ni105", "spin": 1.75}, {"atom": "Ta83", "spin": -0.45, "from_the_added_atom_angstrom": 7.9, "bonds": "O at 1.93, O at 1.96, O at 1.97, O at 2.04, O at 2.05, O at 2.14 Å"}, {"atom": "Ta78", "spin": -0.12, "from_the_added_atom_angstrom": 6.0, "bonds": "O at 1.81, O at 1.86, O at 1.86, O at 2.12, O at 2.17 Å"}], "other_minima": [{"uncorrected_energy_over_this_in_hse06_ev": 0.0, "unpaired_electrons": 3}], "unpaired_electrons_tried_in_either_method": [1, 3], "starts": {"HSE06": 4, "r²SCAN": 12}, "largest_force_ev_per_angstrom": 0.013, "relaxed_positions_of_atoms_that_moved_over_0.15_angstrom": {"Ta104": [3.65, 8.39, 8.11]}}]}